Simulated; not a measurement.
{"formula": "V2PdGa", "space_group": "P4/mmm", "property": "plasma frequency and Fermi velocity", "method": {"name": "r²SCAN", "program": "The DFT code and BoltzTraP2 26.3.1", "known_error": "In our tests on 28 metals, its plasma frequencies missed the measured ones by 13% in the median and were mostly too high, most of all in the magnets Fe and FeSn, at 1.7 and 2.6 times the measured."}, "notes": ["BoltzTraP2 interpolated the bands from 440 irreducible k-points. The sums over the Fermi surface are at 300 K, without spin–orbit coupling. The plasma frequency is Drude's, unscreened. All electrons are taken to have one mean free path λ, which isn't calculated. Correlations that make electrons heavier are left out.", "These are the figures of the magnetic order that is given, and can change much with that order.", "The remaining notes are on the crystal's structure and ground state.", "r²SCAN can give a metal moments that are too large, or that the real one lacks, and can choose the wrong order."], "values": {"plasma_frequency_eV": 4.28, "rms_fermi_velocity_1e5_m_per_s": 4.78, "resistivity_times_mean_free_path_1e-16_ohm_m2": 13.4, "lowest_plasma_frequency_eV": 3.92, "highest_plasma_frequency_eV": 4.45, "resistivity_times_mean_free_path_along_best_axis_1e-16_ohm_m2": 11.9, "resistivity_times_mean_free_path_along_worst_axis_1e-16_ohm_m2": 18.0}, "structure": {"cell": {"a": 3.654, "c": 4.26}, "sites": [["V", "2e", 0, 0.5, 0.5], ["Pd", "1a", 0, 0, 0], ["Ga", "1c", 0.5, 0.5, 0]], "relaxed_in": "r²SCAN", "starting_structure": "a calculated one from the Alexandria database"}, "ground_state": {"method": "r²SCAN", "program": "dft", "energy_above_hull_meV_per_atom": 28, "magnetic_order": "antiferromagnetic"}, "notes_on_the_results": {"notes": ["The plasma frequency is 4.45 eV in the ab plane and 3.92 along c, with a root mean square of 4.28. On their own k-mesh, these sums have 0.44 states per eV and atom at the Fermi level.", "The resistivity times λ is 11.9 × 10⁻¹⁶ Ω m² in the ab plane and 18.0 along c, with a harmonic mean of 13.4."]}, "run_times": {"this_property": ["r²SCAN single point with band energies, 5 runs (8 atoms, 768 k-points, spin-polarised): from 10 s (bands at 180 k-points) to 17 s (bands at 440 k-points) on 16 vCPUs (AMD EPYC), summing to 72 s.", "BoltzTraP2, band interpolation and Boltzmann transport, 3 runs (8 atoms, 14 bands): from 13 s (440 irreducible k-points) to 23 s (180 irreducible k-points) on 4 vCPUs (Intel Xeon), summing to 50 s.", "Together these used 23 vCPU-minutes."]}}